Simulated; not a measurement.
{"formula": "Am2O2Br", "space_group": "C2/m", "property": "magnetic ground state among collinear orders", "method": {"name": "r²SCAN", "program": "dft", "known_error": "On compounds of Ce, Yb and the actinides in our tests, it told rightly whether a magnet has a net moment or is an antiferromagnet in 29 of 41, and gave moments to 30 of 43 that have no magnetic order."}, "notes": ["The moments are spins alone, and a site's is that within a sphere whose radius is about 0.4 of its atom's shortest bond.", "A label such as Am1 counts that element's sites, in the structure's order.", "The values with spin–orbit coupling rest on a further run, with no atom moved and the spins started along c. All the others leave it out.", "The polarisation is averaged over about 0.1 eV.", "Nearly all the compounds of Am from which the hull is built are copies of like elements' compounds, so a missing competing phase is likelier than usual.", "A partly filled 5f shell has several states in r²SCAN, and a calculation can end in one that is up to 0.1 eV per atom above the lowest, with another gap and another ranking of the magnetic orders. In our tests, r²SCAN's volumes for metals with moments on americium ran from 4 to 15% too large. In our tests against measurement, r²SCAN bound trivalent americium too weakly, by about 0.8 eV for each Am atom, and tetravalent by 0.4. So it can make americium divalent where it really isn't.", "The moments on americium are the spins alone, without the orbital moment. In trivalent americium, the usual kind, the orbital moment cancels the spin, so americium may really have no moment.", "Without a U, r²SCAN can turn an insulating oxide or halide with moments into a metal.", "r²SCAN can give a metal moments that are too large, or that the real one lacks, and can choose the wrong order."], "caution": "Some of these results are doubtful; see the notes after them.", "values": {"magnetic_order": "ferromagnetic", "kind_of_order_is_decided_in_this_method": false, "net_moment_μB_per_formula_unit": 13.0, "magnetisation_T": 1.44, "site_moments_μB": {"Am1": 5.75, "Am2": 5.6, "O1": -0.08, "O2": -0.08}, "spin_polarisation_at_fermi_level_percent": 100, "whole_band_gap_of_the_insulating_spin_eV": 4.24, "with_spin_orbit": {"sizes_of_spin_moments_μB": {"Am": {"from": 5.43, "to": 5.55}}, "net_spin_moment_μB_per_formula_unit": 12.7}, "without_it_on_the_same_k_points": {"sizes_of_spin_moments_μB": {"Am": {"from": 5.6, "to": 5.75}}, "net_spin_moment_μB_per_formula_unit": 13.0}, "list_of_orders": [{"order": "parallel spins", "energy_meV_per_magnetic_atom": 0}, {"order": "spins opposed in none of the Am1–Am2 pairs at 3.66 Å, none of the Am2–Am2 pairs at 3.68 Å, all of the Am1–Am1 pairs at 4.45 Å and all of the Am1–Am2 pairs at 6.58 Å", "energy_meV_per_magnetic_atom": 2.8}, {"order": "spins opposed in all of the Am1–Am2 pairs at 3.66 Å, all of the Am2–Am2 pairs at 3.68 Å, none of the Am1–Am1 pairs at 4.45 Å and none of the Am1–Am2 pairs at 6.58 Å", "energy_meV_per_magnetic_atom": 14.4}]}, "structure": {"cell": {"a": 12.902, "b": 3.959, "c": 9.73, "beta": 122.3}, "sites": [["Am", "4i", 0.0378, 0, 0.3019], ["Am", "4i", 0.3378, 0, 0.9371], ["O", "4i", 0.1516, 0, 0.9293], ["O", "4i", 0.4561, 0, 0.8204], ["Br", "4i", 0.3298, 0, 0.3773]], "relaxed_in": "r²SCAN", "starting_structure": "a guess, made by putting other elements into another crystal's structure, with its cell estimated from like compounds, by learned potentials and a fit to DFT's volumes"}, "ground_state": {"method": "r²SCAN", "program": "dft", "energy_above_hull_meV_per_atom": 0}, "notes_on_the_results": {"notes": ["By their coarse meshes of k-points, the list's energies can be several meV off.", "The magnetic order is undecided, since the lowest states are too close to rank with confidence. One of them has opposed spins and no net moment, and the values are for another. The pairs that Br bridges at over 140° are Am–Br–Am at 6.58 Å (171°).", "This is the lowest state found from 25 collinear starts. The list's distances and energies, per Am, are from rougher runs with fewer k-points, on the structure relaxed from parallel spins. With the full k-points, and relaxed only where that promised a gain, the best other state lies 2.8 meV per Am higher. The list leaves out further states, from +14.9 up.", "It is a half-metal, with its gap in the minority spin. DFT can miss strong correlation in the 5f bands of americium, so the real states at the Fermi level may be quite different.", "Spin–orbit coupling takes the ground state's density of states at the Fermi level from 0.52 to 0.92 per eV per atom. So large a change may come from a sharp peak, and is then unreliable."]}}